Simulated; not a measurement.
{"property": "adsorption energy", "adsorbate": "HCOOH", "adsorbate_name": "formic acid", "adsorbate_formula": "CH2O2", "surface": "bare hexagonal La₂O₃(0001)", "series": ["Adsorption of HCOOH on bare oxides, changing the oxide"], "definition": "The energy of the slab with one adsorbate, less those of the relaxed clean slab and the free adsorbate, so that a negative one means binding. It has no zero-point, thermal or spin–orbit term.", "method": "Plane-wave PAW DFT, with a dipole correction and Gaussian smearing of 0.01 eV, extrapolated to none. r²SCAN+rVV10 relaxed the slabs at a cutoff of 570 eV with the Γ point. rev-vdW-DF2, RPBE-D3, HSE06-D3 and ωB97M-V are self-consistent single points on those structures, at 510 eV (570 for ωB97M-V). D3 is the dftd3 library's, with zero damping for RPBE and Becke–Johnson damping for HSE06. The free adsorbate is in a box, at Γ. The DFT code's cutoffs are the middle of a smooth edge, and its single points have its search for lower electronic states. The slab's runs have no spin, and that with the adsorbate was tested for a magnetic state.", "slab": "The slab was cut from the bulk crystal, with 2 layers of five planes, of which the lowest is held. Its back is bare and relaxed. Its cell has 54 O and 36 La, and one adsorbate on one side, which is 0.83 per nm².", "search": "The learned potential PET-MAD with D3 proposed poses from 80 starts and 48 further moves, and a second search proposed other sites for a product. DFT took a few steps in 12 trials, and went on to relax 7. The search was for the whole molecule, and didn't look for its reactions, whose products may lie much lower. Starts were put in contact, so a barrier may lie between the gas and a structure here.", "known_errors": "Against 25 measured energies of small molecules on bare MgO, TiO₂ and ZnO, r²SCAN+rVV10 passed our check. It missed them by 0.12 eV on average (20% of their mean), always binding too strongly, and changes between like cases by 0.08 eV (23%). The other methods' errors in the energies were 9% in rev-vdW-DF2, 17% in RPBE-D3, 24% in HSE06-D3 and 19% in ωB97M-V. In 76 adsorptions of molecules on silicon and, less often, its oxide and nitride, mostly weak ones, the mean differences from our values corrected to CCSD(T) were 8% (0.05 eV) for r²SCAN+rVV10, 10% for rev-vdW-DF2, 12% for ωB97M-V, 15% for RPBE-D3 and 17% for HSE06-D3. In 70 random cases, two searches that were at least as thorough as this one differed by over 0.05 eV in five (by up to 1.2 eV, or about 50%), and in a sixth only one of them found a minimum with the molecule whole. So a lower structure is missed in a few per cent or more. In 25 cases, 1.3 to 2 times the area moved the energy by 0.02 eV on average (1%), and 0.19 at most. In 27 cases on nine crystalline faces, a slab half as thick again moved it by 0.01 eV on average (1%) and 0.08 at most, but on rutile TiO₂(110) the thickness moved it by up to 0.3 eV (12%).", "adsorption_energy_eV": {"r²SCAN+rVV10": -1.11, "rev-vdW-DF2": -0.81, "RPBE-D3": -0.37, "HSE06-D3": -1.13, "ωB97M-V": -1.11}, "agreement": "The 5 functionals agree on the sign. They span 0.76 eV, or 68% of r²SCAN+rVV10's value.", "lower_product_from_another_start": {"about": "So in r²SCAN+rVV10 the whole adsorbate is at best metastable. The barrier to this wasn't calculated and may be high, and other products may lie lower.", "binding": "It is split into CHO2 (bonded to the surface's La) and H (bonded to the surface's O). Within the adsorbate 1 O–H bond opened. Within the slab 1 La–O bond formed.", "energy_from_the_same_zero_eV": {"r²SCAN+rVV10": -1.95, "rev-vdW-DF2": -1.67, "RPBE-D3": -1.43, "HSE06-D3": -2.0, "ωB97M-V": -1.96}}, "in_r²SCAN+rVV10": {"geometry": {"about": "A bond here is a distance within 0.4 Å of the sum of two covalent radii, or 0.3 Å with H.", "binding": "2 of its O are each bonded to 2 La of the surface; its C is bonded to 1 O of the surface. Within the slab 1 La–O bond opened.", "bonds_to_the_surface": {"adsorbate O (which had bonds to 1 C) to surface La (which had bonds to 6 O)": {"ang": [2.48, 2.54], "bond_index_ICOBI": [0.4, 0.34]}, "adsorbate C (which had bonds to 1 H and 2 O) to surface O (which had bonds to 3 La)": {"ang": [1.34], "bond_index_ICOBI": [1.09]}, "adsorbate O (which had bonds to 1 C and 1 H) to surface La (which had bonds to 6 O)": {"ang": [2.69, 2.7], "bond_index_ICOBI": [0.21, 0.21]}}, "height_of_its_lowest_O_over_the_outermost_O_ang": 0.84, "its_most_changed_bonds_free_and_adsorbed_ang": {"C–O": [[1.343, 1.58], [1.197, 1.338]], "O–H": [[0.97, 0.962]], "C–H": [[1.098, 1.104]]}, "largest_move_in_the_slab_but_for_H_ang": {"O": 1.51}, "shortest_distance_to_its_periodic_images_ang": 9.17}, "parts_of_the_energy_eV": {"straining_the_slab": 2.68, "straining_the_adsorbate": 3.28, "joining_the_two_in_those_shapes": -7.07}, "rVV10's_term_within_the_whole_eV": -0.26, "bader_charges_e": {"net_on_the_adsorbate's_atoms": -0.24, "at_its_closest_bonds_before_and_after": {"adsorbate O (which had bonds to 1 C)": [-1.21, -1.3], "adsorbate C (which had bonds to 1 H and 2 O)": [1.7, 1.63], "surface O (which had bonds to 3 La)": [-1.38, -1.3], "adsorbate O (which had bonds to 1 C and 1 H)": [-1.15, -1.14]}}, "dipole_of_the_free_adsorbate_debye": 1.55, "shift_of_the_vacuum_level_on_adsorption_eV": -0.07, "vibrations": {"about": "Harmonic and unscaled. The slab is fixed but for atoms bonded to the adsorbate (unless 6.5 or more times as heavy as their partner), so some modes are partly the slab's. The zero-point change is with all of it fixed. The adsorbed list has only modes with over 12% of their kinetic energy on the adsorbate. Modes against the surface are rough, and those under 100 cm⁻¹ aren't listed.", "free_per_cm": [3706, 3030, 1809, 1400, 1300, 1117, 1044, 693, 631], "adsorbed_per_cm": [3816, 2914, 1344, 1309, 1208, 1155, 990, 726, 686, 518, 460, 275, 248, 230, 201, 178, 163, 125], "change_of_zero_point_energy_on_adsorption_eV": 0.04}, "other_relaxed_structures": [{"binding": "1 of its O is bonded to 2 La of the surface; 1 of its O is bonded to 1 La of the surface; its C is bonded to 1 La and 1 O of the surface. Within the slab 1 La–O bond formed.", "closest_bonds": ["adsorbate O (which had bonds to 1 C) to surface La (which had bonds to 6 O), 2.44 Å", "adsorbate O (which had bonds to 1 C and 1 H) to surface La (which had bonds to 6 O), 2.58 Å"], "energy_from_the_same_zero_eV": -1.1}, {"binding": "1 of its O is bonded to 3 La of the surface; 1 of its O is bonded to 1 La of the surface; its C is bonded to 1 La and 1 O of the surface.", "closest_bonds": ["adsorbate O (which had bonds to 1 C) to surface La (which had bonds to 6 O), 2.48 Å", "adsorbate O (which had bonds to 1 C and 1 H) to surface La (which had bonds to 6 O), 2.62 Å"], "energy_from_the_same_zero_eV": -0.99}], "structure": {"about": "In Å, from the slab's nearest atom, with z along the outward normal.", "cell_ang": [[11.786, 0.0, 0.0], [-5.893, 10.207, 0.0], [0.0, 0.0, 27.0]], "adsorbate": ["O -2.29 0.05 0.29", "C -0.95 -0.73 0.59", "O -1.12 -1.94 0.04", "H -2.79 0.20 1.10", "H -0.90 -0.73 1.70"], "nearest_atoms_of_the_slab": ["O 0.00 0.00 0.00", "La -3.10 -1.85 -1.44", "La 0.95 -1.84 -1.43", "La -1.06 1.71 -1.44", "O -5.04 -0.66 -0.86", "O -3.06 2.79 -0.89", "O -3.06 -4.13 -0.97", "O -1.04 -2.81 -2.94", "O 0.94 -4.12 -0.92", "O -2.82 0.35 -2.85", "La -5.01 1.60 -1.45", "La -1.05 -5.21 -1.42"]}}, "orbital_levels_from_the_vacuum_eV": {"about": "A thin slab's edges differ from a thick crystal's, and may be those of either face. An empty level within 1.2 eV of the vacuum is left out.", "r²SCAN+rVV10": {"clean_slab_over_the_whole_zone": {"highest_filled": -5.74, "lowest_empty": -1.34}, "free_adsorbate": {"highest_filled": -7.23}, "clean_slab_on_the_mesh": {"highest_filled": -5.81, "lowest_empty": -1.34}, "with_the_adsorbate_on_the_mesh": {"highest_filled": -5.69, "lowest_empty": -1.4, "shares_of_those_on_the_adsorbate": [0.04, 0.04]}}, "HSE06": {"clean_slab_over_the_whole_zone": {"highest_filled": -6.36}, "free_adsorbate": {"highest_filled": -8.21}, "clean_slab_on_the_mesh": {"highest_filled": -6.44}, "with_the_adsorbate_on_the_mesh": {"highest_filled": -6.34, "shares_of_those_on_the_adsorbate": [0.01]}}}, "runs_below": "They are those on the slab with its adsorbate, and any that ran out of memory. The references' had like inputs, and are left out with their warnings. The first steps were stopped after six on purpose, which the DFT code can call a failure.", "run_times": ["search for poses with the learned potential PET-MAD-S 1.6.0 and D3 (95 atoms): 1,334 s on 16 vCPUs (Intel Xeon).", "r²SCAN+rVV10 first steps from several poses in the DFT code, 4 runs (95 atoms): 143 to 561 s each on 8 vCPUs (Intel Xeon).", "r²SCAN+rVV10 relaxation, 6 runs (95 atoms): 37 to 443 s each on 8 vCPUs (AMD EPYC, Intel Xeon).", "relaxations with a learned potential, and not DFT (95 atoms): 38 s on one shared H100.", "r²SCAN+rVV10 forces at displaced structures, for vibrations, in the DFT code (95 atoms): 1,636 s on 8 vCPUs (Intel Xeon).", "r²SCAN+rVV10 single point, 4 runs (95 atoms): 116 to 725 s each on 8 vCPUs (AMD EPYC, Intel Xeon).", "rev-vdW-DF2 and RPBE single points, 2 runs (95 atoms): 54 s each on 8 vCPUs (AMD EPYC).", "HSE06 single point, 2 runs (95 atoms): 662 to 977 s each on 8 vCPUs (Intel Xeon).", "ωB97M-V single point, 2 runs (95 atoms): 1,652 to 3,093 s each on 8 vCPUs (Intel Xeon)."]}